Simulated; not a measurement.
{"material": "amorphous SiO₂/largely crystalline HfO₂ with an oxide layer of 75% Lu and 25% Ge", "family": "dipole layers between amorphous silica and largely crystalline hafnia", "design": {"dopant": "Ge", "codopant": "Lu", "share": 75}, "added_cations_1e14_per_cm2": {"Ge": 1.81, "Lu": 5.44}, "method": "Learned potentials made this structure. NEP89 quenched the two films, and PET-MAD relaxed them, and then, with every mass set to 25 u, melted the middle of the stack at 5000 K, held it at 3200 K for 4.5 ps, cooled it to 1400 K in 9 ps and then to 100 K, and relaxed it. r²SCAN at 500 eV (PAW, Γ point, dipole correction) then relaxed it for up to 12 steps, towards 0.12 eV/Å. Atoms tagged 0 stayed where the potentials put them, and those tagged 2 moved as one body. The undoped stacks' and crystalline oxides' values were calculated beforehand in the DFT code, with the same PAW files. A threshold shift is the vacuum step of a blank, which is the same stack with a layer of HfO₂, less this stack's.", "check_against_measurements": "This method missed its check: for six elements, differences between mean shifts were 0.32 V off, where 0.25 was allowed and predicting no change gives 0.44. That supports a large change's direction, and not its size. The other quantities are unchecked. No measured shift was compared for Ge. No measured shift was compared for Lu.", "limits": "There is no silicon channel, gate metal or fixed charge, and the layer was put at the interface by hand. The potentials have no explicit long-range electrostatics. PET-MAD's energies favour large dipoles more than r²SCAN's do, so it probably exaggerates differences between layers. The slab's free faces can set its gap. The melt's height is fixed by an assumed volume for each oxide, which the added thickness mostly repeats.", "note": "This is one small glass. Its step scatters from glass to glass by 0.6 to 1.2 V, depending on the layer, so only the mean of many is a prediction. A state's shares are as the DFT code divides it among the atoms, and another division would give other shares.", "zero_of_the_shifts": "The blank only adds HfO₂ to HfO₂, which should shift nothing, yet its vacuum step lies 0.26 ± 0.05 V from that of the stack with no layer, for an unknown cause. So the zero of these shifts is unsure by about that much, and those from the blank were mostly more negative than the measured ones. This layer's mean shift is negative from the blank and positive from the stack with no layer, so the calculation doesn't show which way it moves a threshold.", "threshold_shift_of_all_cells_V": {"mean": -0.256, "standard_error": 0.082, "cells": 127, "mean_from_the_stack_with_no_layer": 0.015}, "r2SCAN": {"vacuum_step_hafnia_less_silica_eV": -1.355, "slab_gap_eV": 3.787, "highest_filled_state_shares": {"O": 0.91, "Si": 0.0, "Hf": 0.02, "Lu": 0.06, "Ge": 0.0}, "lowest_empty_state_shares": {"O": 0.39, "Si": 0.0, "Hf": 0.61, "Lu": 0.0, "Ge": 0.0}, "threshold_shift_V": 0.807, "largest_force_left_eV_per_angstrom": 0.099, "dopants": {"Ge": {"effective_coordination_number": 4.32, "oxygen_bond_angstrom": 1.794, "share_of_its_oxygens_on_Si": 0.22, "share_of_its_oxygens_on_Hf": 0.67}, "Lu": {"effective_coordination_number": 5.45, "oxygen_bond_angstrom": 2.233, "share_of_its_oxygens_on_Si": 0.52, "share_of_its_oxygens_on_Hf": 0.48}}, "Si_O_Si_bridges": 41, "oxygens_on_one_Si": 14, "O_O_bonds": 0}, "structure_from_the_learned_potentials": {"cell_angstrom": [10.5, 10.5, 29.0], "elements": "O O Si Si O O O O O Si O O O Si Si Si O O Si O Si O O Si O Si O Si O O O O O O O Si Si O Si O Si Si Si O O O Si Si O Si O O O O Si O O Si O O O O O O Si O O O O O Si O Hf O O O O Hf Hf Hf O O O O O Hf O Hf O Hf O O O O Hf Hf O O Hf O O O Hf Hf Hf O O O O Hf O O Hf O O Hf Hf O O O O O O O O Hf O Hf O O O O Hf O O O Hf Hf O Hf O O Hf O O O O O O Lu Ge Lu Lu Lu Lu Ge O O O O O O Lu O O", "tags": "010111000101001111101011001110110110000000100001010000011011101101010011221212221111212121112222121211121222112221121122122111121112122122211212111111111111111111111", "positions_angstrom": [[4.548, 9.423, 6.239], [9.805, 3.428, 9.332], [1.286, 8.733, 8.848], [0.224, 2.146, 9.799], [2.235, 3.754, 13.159], [3.731, 1.732, 10.87], [8.358, 1.677, 8.41], [8.595, 7.397, 7.703], [8.01, 4.345, 7.515], [4.835, 5.611, 10.028], [7.079, 8.586, 5.75], [9.959, 0.878, 10.458], [4.397, 6.359, 8.626], [4.321, 5.8, 7.13], [1.521, 9.269, 11.946], [2.488, 2.449, 14.092], [9.07, 8.895, 9.98], [10.439, 9.584, 12.261], [7.682, 5.961, 11.236], [0.946, 1.65, 8.392], [9.364, 7.451, 9.183], [2.76, 8.645, 8.161], [5.969, 1.58, 9.644], [5.358, 1.956, 16.794], [8.089, 6.135, 5.524], [7.242, 4.876, 6.17], [2.155, 8.131, 12.906], [4.53, 2.4, 9.647], [1.035, 5.483, 11.896], [6.336, 0.711, 5.268], [6.429, 5.626, 10.245], [10.059, 3.478, 13.06], [6.229, 2.314, 7.307], [2.343, 0.094, 12.322], [4.96, 3.482, 16.249], [0.662, 1.818, 6.781], [0.393, 9.435, 6.174], [3.767, 2.085, 8.241], [6.037, 2.273, 5.709], [2.039, 2.406, 6.205], [8.977, 3.139, 7.978], [6.831, 1.205, 8.308], [9.282, 10.038, 11.121], [0.237, 0.528, 5.875], [6.647, 10.227, 7.686], [4.456, 2.57, 5.568], [3.451, 2.866, 6.824], [3.784, 0.759, 12.141], [1.895, 8.942, 5.732], [0.84, 3.944, 12.17], [9.952, 2.892, 6.696], [6.951, 3.549, 5.198], [3.434, 4.455, 7.106], [9.718, 8.455, 5.58], [8.378, 7.651, 6.116], [4.501, 4.003, 9.917], [2.349, 2.968, 15.674], [3.227, 8.516, 6.587], [8.125, 10.449, 12.146], [1.082, 7.408, 16.527], [3.158, 8.755, 17.375], [3.613, 6.975, 6.259], [7.958, 4.691, 12.222], [1.098, 2.844, 10.979], [6.135, 9.835, 6.189], [8.88, 6.271, 10.165], [0.512, 7.299, 9.025], [3.848, 1.714, 13.544], [0.296, 9.447, 7.787], [5.799, 5.492, 6.564], [8.461, 3.754, 13.471], [1.59, 9.242, 10.333], [1.515, 0.137, 22.273], [5.35, 8.891, 21.793], [1.508, 5.095, 18.144], [0.146, 0.141, 23.745], [1.306, 7.149, 19.856], [9.352, 1.887, 23.373], [1.514, 7.137, 22.271], [9.352, 8.885, 23.375], [3.878, 10.058, 19.589], [9.855, 1.945, 16.059], [6.55, 0.079, 20.178], [7.861, 2.226, 13.541], [5.395, 7.14, 23.752], [6.716, 9.099, 15.991], [8.206, 0.137, 23.801], [5.375, 5.249, 19.651], [2.626, 1.887, 21.989], [0.079, 5.51, 19.498], [4.03, 1.664, 17.738], [9.122, 0.428, 19.826], [0.147, 7.14, 23.746], [8.206, 3.638, 23.8], [4.099, 8.886, 23.376], [6.763, 7.137, 22.278], [0.205, 9.442, 15.041], [0.099, 5.393, 21.788], [10.11, 9.202, 19.791], [7.874, 1.887, 21.989], [0.387, 9.562, 17.956], [3.757, 5.56, 17.192], [5.064, 5.72, 15.578], [1.514, 3.637, 22.272], [2.577, 6.946, 18.127], [8.206, 7.136, 23.802], [5.395, 0.139, 23.75], [7.875, 5.388, 21.988], [6.548, 5.228, 18.012], [7.374, 1.814, 19.593], [7.877, 8.886, 21.989], [5.395, 3.639, 23.752], [4.098, 5.387, 23.378], [9.174, 5.398, 18.018], [0.891, 3.705, 20.2], [4.099, 1.886, 23.378], [5.36, 8.848, 19.69], [6.649, 7.039, 20.068], [0.1, 8.892, 21.789], [5.348, 5.392, 21.794], [2.173, 0.273, 16.202], [0.146, 3.638, 23.744], [2.954, 3.638, 23.8], [6.756, 2.154, 17.692], [9.224, 7.468, 19.46], [0.167, 1.926, 19.658], [6.671, 3.606, 20.207], [6.764, 0.136, 22.278], [4.184, 7.048, 19.402], [9.057, 2.793, 18.899], [3.391, 6.825, 14.974], [2.954, 0.137, 23.8], [3.082, 3.682, 17.679], [0.099, 1.892, 21.787], [2.628, 8.888, 21.985], [1.167, 1.502, 14.164], [9.351, 5.387, 23.374], [6.763, 3.638, 22.278], [5.348, 1.892, 21.794], [2.599, 0.058, 18.243], [5.563, 8.974, 14.397], [2.953, 7.137, 23.799], [7.675, 6.912, 18.158], [2.627, 5.388, 21.987], [1.284, 0.148, 20.043], [5.131, 5.748, 13.615], [5.695, 0.728, 15.8], [6.432, 7.032, 16.113], [7.979, 10.167, 14.913], [2.847, 6.031, 12.911], [10.31, 8.624, 16.521], [6.468, 0.546, 13.6], [8.389, 3.676, 16.942], [2.399, 8.703, 15.232], [9.591, 0.609, 13.959], [1.064, 1.653, 16.115], [8.256, 4.364, 14.957], [5.015, 10.244, 12.16], [7.333, 7.28, 12.083], [3.91, 3.97, 19.394], [6.484, 8.812, 18.031], [8.65, 8.18, 16.735], [5.474, 7.719, 12.689], [4.13, 6.46, 11.229], [1.439, 2.029, 17.983]]}, "structure_after_r2SCAN": {"cell_angstrom": [10.5, 10.5, 29.0], "elements": "O O Si Si O O O O O Si O O O Si Si Si O O Si O Si O O Si O Si O Si O O O O O O O Si Si O Si O Si Si Si O O O Si Si O Si O O O O Si O O Si O O O O O O Si O O O O O Si O Hf O O O O Hf Hf Hf O O O O O Hf O Hf O Hf O O O O Hf Hf O O Hf O O O Hf Hf Hf O O O O Hf O O Hf O O Hf Hf O O O O O O O O Hf O Hf O O O O Hf O O O Hf Hf O Hf O O Hf O O O O O O Lu Ge Lu Lu Lu Lu Ge O O O O O O Lu O O", "tags": "010111000101001111101011001110110110000000100001010000011011101101010011221212221111212121112222121211121222112221121122122111121112122122211212111111111111111111111", "positions_angstrom": [[4.548, 9.423, 6.239], [9.804, 3.423, 9.332], [1.286, 8.733, 8.848], [0.224, 2.14, 9.785], [2.35, 3.747, 13.026], [3.688, 1.649, 10.803], [8.358, 1.677, 8.41], [8.595, 7.397, 7.703], [8.01, 4.345, 7.515], [4.851, 5.594, 10.006], [7.079, 8.586, 5.75], [9.976, 0.867, 10.443], [4.397, 6.359, 8.626], [4.321, 5.8, 7.13], [1.536, 9.206, 11.918], [2.628, 2.445, 13.948], [9.077, 8.867, 9.931], [10.461, 9.559, 12.196], [7.74, 5.902, 11.17], [0.946, 1.65, 8.392], [9.375, 7.428, 9.159], [2.76, 8.645, 8.161], [5.972, 1.59, 9.643], [5.534, 1.895, 16.597], [8.089, 6.135, 5.524], [7.242, 4.876, 6.17], [2.14, 8.021, 12.822], [4.522, 2.383, 9.643], [1.111, 5.48, 11.813], [6.336, 0.711, 5.268], [6.442, 5.645, 10.212], [10.148, 3.515, 13.028], [6.229, 2.314, 7.307], [2.447, -0.048, 12.375], [5.172, 3.402, 16.021], [0.662, 1.818, 6.781], [0.393, 9.435, 6.174], [3.767, 2.085, 8.241], [6.037, 2.273, 5.709], [2.039, 2.406, 6.205], [8.977, 3.139, 7.978], [6.831, 1.205, 8.308], [9.303, 10.008, 11.058], [0.237, 0.528, 5.875], [6.647, 10.227, 7.686], [4.456, 2.57, 5.568], [3.451, 2.866, 6.824], [3.841, 0.673, 12.062], [1.895, 8.942, 5.732], [0.91, 3.95, 12.097], [9.952, 2.892, 6.696], [6.951, 3.549, 5.198], [3.434, 4.455, 7.106], [9.718, 8.455, 5.58], [8.378, 7.651, 6.116], [4.509, 3.983, 9.945], [2.521, 2.955, 15.518], [3.227, 8.516, 6.587], [8.118, 10.402, 12.032], [1.3, 7.374, 16.296], [3.378, 8.721, 17.165], [3.613, 6.975, 6.259], [8.005, 4.583, 12.077], [1.135, 2.818, 10.938], [6.135, 9.835, 6.189], [8.914, 6.204, 10.086], [0.512, 7.299, 9.025], [3.975, 1.685, 13.409], [0.296, 9.447, 7.787], [5.799, 5.492, 6.564], [8.527, 3.721, 13.361], [1.619, 9.271, 10.311], [1.757, 0.056, 22.017], [5.592, 8.81, 21.538], [1.727, 5.039, 17.891], [0.389, 0.059, 23.49], [1.542, 7.084, 19.597], [9.594, 1.805, 23.117], [1.756, 7.056, 22.016], [9.594, 8.804, 23.12], [4.118, 10.019, 19.362], [10.019, 1.902, 15.891], [6.781, -0.018, 19.936], [7.981, 2.183, 13.435], [5.637, 7.058, 23.496], [6.911, 9.011, 15.796], [8.449, 0.055, 23.545], [5.608, 5.172, 19.398], [2.869, 1.806, 21.733], [0.321, 5.445, 19.246], [4.217, 1.628, 17.55], [9.337, 0.343, 19.598], [0.39, 7.058, 23.49], [8.449, 3.556, 23.544], [4.341, 8.804, 23.121], [7.006, 7.056, 22.022], [0.399, 9.479, 14.867], [0.342, 5.311, 21.533], [10.337, 9.13, 19.548], [8.117, 1.806, 21.734], [0.587, 9.53, 17.72], [4.005, 5.484, 16.988], [5.328, 5.605, 15.391], [1.757, 3.556, 22.016], [2.814, 6.89, 17.862], [8.448, 7.055, 23.547], [5.637, 0.057, 23.494], [8.118, 5.307, 21.733], [6.787, 5.12, 17.739], [7.586, 1.722, 19.372], [8.12, 8.805, 21.734], [5.638, 3.557, 23.496], [4.341, 5.305, 23.122], [9.402, 5.328, 17.795], [1.13, 3.627, 19.944], [4.342, 1.804, 23.123], [5.565, 8.772, 19.445], [6.89, 6.942, 19.812], [0.342, 8.81, 21.533], [5.591, 5.31, 21.539], [2.404, 0.262, 15.985], [0.389, 3.557, 23.488], [3.196, 3.556, 23.544], [6.931, 2.068, 17.491], [9.458, 7.408, 19.207], [0.368, 1.856, 19.422], [6.896, 3.539, 19.96], [7.006, 0.055, 22.022], [4.41, 6.98, 19.161], [9.253, 2.723, 18.696], [3.641, 6.824, 14.824], [3.197, 0.055, 23.545], [3.279, 3.632, 17.487], [0.342, 1.81, 21.531], [2.87, 8.806, 21.73], [1.295, 1.526, 14.001], [9.593, 5.305, 23.118], [7.005, 3.556, 22.022], [5.59, 1.811, 21.538], [2.825, 0.013, 18.032], [5.7, 8.925, 14.243], [3.196, 7.055, 23.543], [7.91, 6.836, 17.915], [2.869, 5.306, 21.732], [1.511, 0.081, 19.809], [5.282, 5.63, 13.444], [5.828, 0.646, 15.632], [6.672, 6.948, 15.909], [8.121, 10.145, 14.76], [2.932, 5.979, 12.865], [10.52, 8.58, 16.294], [6.557, 0.501, 13.459], [8.507, 3.638, 16.785], [2.626, 8.705, 15.022], [9.705, 0.629, 13.849], [1.236, 1.6, 15.933], [8.246, 4.372, 14.815], [5.079, 10.178, 12.03], [7.477, 7.214, 12.054], [4.128, 3.91, 19.193], [6.708, 8.74, 17.811], [8.869, 8.102, 16.496], [5.587, 7.658, 12.566], [4.151, 6.469, 11.182], [1.628, 1.961, 17.772]]}, "run_times": ["melt and quench of 2 cells with the learned potential PET-MAD, 64 runs (165 atoms): 2,014 to 6,081 s each on 4 vCPUs (AMD EPYC, Intel Xeon).", "r²SCAN relaxation, 128 runs (165 atoms): 111 to 1,196 s each on 16 vCPUs (AMD EPYC, Intel Xeon).", "HSE06 single point, 4 runs (165 atoms): 721 to 975 s each on 16 vCPUs (AMD EPYC, Intel Xeon)."]}